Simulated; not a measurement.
{"material": "amorphous Sb₂₆Te₅₈Se₁₆", "family": "selector and phase-change alloys", "design": {"base": "Te", "second": "Se", "second_percent": 16, "third": "Sb", "third_percent": 26, "fourth": null, "fourth_percent": 0}, "nominal_atomic_percent": {"Sb": 26.0, "Se": 16.0, "Te": 58.0}, "method": "A learned potential (a NEP) cooled 6 melts of about 100 atoms (starting temperature 1200 K) at 0.7 to 2.1 K/ps, under 0.3 GPa, and another, PET-MAD, annealed them. r²SCAN+rVV10 then relaxed each glass's atoms and volume at 0 K. The melts were cooled under a load, which was chosen to bring six trial glasses near their measured densities. So fast a quench leaves more disorder than a real glass has, and the composition may really crystallise or unmix. The cells were relaxed in r²SCAN+rVV10 at one k-point, without spin, first by VASP and then more tightly by our DFT code, which moved a cell's atoms by up to 1.22 Å. The density, the neighbours, the spectrum and HSE06's levels are our DFT code's, of the cells as it left them. The moduli, the formation energy and any dielectric constant are VASP's, of the cells as VASP had left them. A cell counts as relaxed if no force is over 0.15 eV/Å. A learned potential proposes how the ions follow a strain or a field, and directions in which it slides are pinned. That can leave one cell's modulus a fifth too high. The moduli are Voigt's averages, an upper bound. Neighbours are counted within 0.4 Å of the sum of their covalent radii but not across four-membered rings, and their means are over the atoms. The mean bond length averages each kind of bond's median. The formation energy is from the elements' crystals and molecules, whose runs had their own cutoff and k-meshes, with no correction. The electrons' responses are plain r²SCAN's. The spectrum is our DFT code's, of independent electrons on a 2×2×2 mesh, with the empty bands raised by HSE06's shift. Tauc's line is fitted where α is 100,000 to 400,000 per cm. The index is at 1550 nm, from that spectrum alone. The index leaves out the defects' absorption, below the Tauc gap or under 0.25 eV in r²SCAN. From that cut up to the foot of the range of Tauc's fit, or to 0.2 eV above the cut if that is higher, ε₂ is capped by a curve of Tauc's form, (1 − cut/E)², which is scaled to meet the spectrum there, so that ε₂ falls to zero with no step. That shape is a choice. The index's standard error holds the cut and the cap still. A nearly gapless cell's index can be a fifth from the others'. The gap between a cell's HSE06 levels is left out where its gap at Γ in r²SCAN+rVV10 is under 0.25 eV, as such a cell may have a lower state with spin. In plain r²SCAN the mean gap of the cells whose HSE06 gaps are given is 0.62 eV at Γ, but 0.50 eV on the spectrum's mesh, so a gap at Γ can overstate a cell's band gap.", "check_against_measurements": {"summary": "Against measurements on chalcogenide films and glasses, this method's mean error, and its root-mean-square error in a change, were: density 3% low and 4% (32 cases, and 1 with no value); Young's modulus 14% low and 20% (32 cases); index 7% high and 11% (18 cases); dielectric constant κ 4% high and 24% (8 cases, and 2 with no value); Tauc gap 22% low and 29% (27 cases). Over amorphous materials of all sorts, they were 1% high and 2% for 50 bond lengths, and 1% high and 13% for 53 coordination numbers. Between like materials the Tauc gap did no better than predicting no change. There were too few cases to judge dielectric constant κ. No formation energy or thermal conductivity was compared. The check didn't have the cap on the spectrum, or our DFT code's relaxation, spectra and levels, so the errors with those are untested.", "properties": {"density": {"bar": "met", "least_change_taken_as_resolved": "10%"}, "Young's modulus": {"bar": "missed, with an error in a change of 20%, against a bar of 13% and 44% for predicting no change", "least_change_taken_as_resolved": "22%"}, "refractive index": {"bar": "missed, with an error in a change of 11%, against a bar of 3.5% and 22% for predicting no change", "least_change_taken_as_resolved": "13%"}, "mean bond length": {"bar": "missed, with an error in a change of 2.7% among films, against a bar of 2% and 22% for predicting no change", "least_change_taken_as_resolved": "4%"}, "mean coordination number": {"bar": "missed, with an error in a change of 13% (15% among films), against a bar of 10% and 69% for predicting no change", "least_change_taken_as_resolved": "17%"}}, "failed": {"Tauc gap, between like materials": "an error in a change of 29%, against a bar of 9% and 24% for predicting no change"}}, "density_g_per_cm3": {"mean": 5.717, "standard_error": 0.027, "cells": 6}, "youngs_modulus_gpa": null, "refractive_index": {"mean": 4.625, "standard_error": 0.096, "cells": 6}, "tauc_gap_ev": {"mean": 0.729, "standard_error": 0.04, "cells": 6}, "mean_coordination": {"mean": 2.477, "standard_error": 0.036, "cells": 6}, "mean_bond_length_angstrom": {"mean": 2.811, "standard_error": 0.006, "cells": 6}, "formation_energy_ev_per_atom": {"mean": -0.01, "standard_error": 0.004, "cells": 6}, "reuss_lower_bound_on_youngs_modulus_gpa": null, "neighbours": {"Sb": {"Se": {"number": 1.192, "median_distance_angstrom": 2.66}, "Te": {"number": 2.109, "median_distance_angstrom": 2.904}}, "Se": {"Sb": {"number": 1.938, "median_distance_angstrom": 2.66}, "Te": {"number": 0.198, "median_distance_angstrom": 2.589}}, "Te": {"Sb": {"number": 0.945, "median_distance_angstrom": 2.904}, "Se": {"number": 0.055, "median_distance_angstrom": 2.589}, "Te": {"number": 1.201, "median_distance_angstrom": 2.821}}}, "spectrum": {"note": "Near and below the gap it includes the defect states that so fast a quench leaves. There one cell's transition can dominate, and so coarse a mesh can exaggerate it.", "photon_energy_ev": [0.2, 0.7, 1.2, 1.7, 2.2, 2.7, 3.2, 3.7], "epsilon_2": [0.0, 4.574, 8.005, 16.507, 20.733, 20.66, 17.82, 13.775]}, "each_cells_hse06_gap_between_levels_at_gamma_ev": [null, 0.645, null, null, 1.065, 0.95], "hse06_shift_of_the_spectrum_ev": 0.279, "each_cells_refractive_index": [4.859, 4.754, 4.48, 4.866, 4.456, 4.305], "notes_on_the_results": {"why_null": "Values of youngs_modulus_gpa and reuss_lower_bound_on_youngs_modulus_gpa that aren't known to be sound are left out.", "remarks": ["1 of the 6 melts showed Bragg peaks at first, and ended amorphous only when cooled again, faster.", "Cell 1 gave no response to a field. As VASP had left it, its gap in r²SCAN is under 0.25 eV, which is too narrow for a finite field.", "Cell 2 gave no response to a field. The electrons didn't reach self-consistency.", "Cell 3 gave no response to a field. As VASP had left it, its gap in r²SCAN is under 0.25 eV, which is too narrow for a finite field.", "Cell 4 gave no response to a field. As VASP had left it, its gap in r²SCAN is under 0.25 eV, which is too narrow for a finite field.", "HSE06's highest filled and lowest empty levels at Γ may be a defect's.", "HSE06's shift is how much further apart it puts the six levels on each side of the gap, on average, than r²SCAN does.", "Tauc's line is fitted to the cells' mean r²SCAN spectrum of independent electrons, raised by HSE06's shift, where α is 100,000 to 400,000 cm⁻¹.", "The cells that have a spectrum have a mean density of 5.717 g/cm³.", "These cells' mean spectrum absorbs at the index's wavelength (α is about 30,000 cm⁻¹, before any cap), so that figure is the real part.", "The index depends on the place and the shape of its cut. With a linear ramp from 0.2 eV below the cut to 0.2 eV above it, in place of the cap, it would be 4.662."]}, "run_times": ["melt and quench on a learned NEP in LAMMPS, and an anneal on PET-MAD-S 1.6, 6 runs (100 atoms): 865 to 1,418 s each on 4 vCPUs (AMD EPYC).", "r²SCAN+rVV10 relaxation in our DFT code, 6 runs (100 atoms): 87 to 469 s each on 8 vCPUs (AMD EPYC, Intel Xeon).", "r²SCAN optical spectrum and HSE06 levels in our DFT code, 6 runs (100 atoms): 137 to 217 s each on 16 vCPUs (AMD EPYC)."]}